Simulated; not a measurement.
{"formula": "LaAcH6", "space_group": "R-3m", "property": "Bader charges", "method": {"name": "r²SCAN, with Bader's analysis of the density", "program": "our DFT code", "known_error": "In our tests on over 100 crystals, our DFT code's and VASP's mean charges of an element differed by 0.01 e in the median, and by about 0.3 e at most, in perchlorates, where our DFT code's match a calculation with all the electrons."}, "notes": ["Sites are numbered by element in the order of the structure's list, and are given only where an element's atoms differ by 0.05 e or more.", "A Bader charge is not an oxidation state: in a salt it's usually smaller, and in an alloy it also counts how the atoms share the space.", "Our own script averages the atoms' charges, and gives any maximum of the density on a bond between two like atoms of a non-metal or metalloid to those atoms.", "The values leave out spin–orbit coupling."], "structure": {"cell": {"a": 4.028, "c": 19.736}, "sites": [["La", "3a", 0, 0, 0], ["Ac", "3b", 0, 0, 0.5], ["H", "6c", 0, 0, 0.1219], ["H", "6c", 0, 0, 0.2497], ["H", "6c", 0, 0, 0.3721]], "relaxed_in": "r²SCAN", "starting_structure": "a calculated one from the Alexandria database"}, "values": {"mean_charges_e": {"La": 1.89, "Ac": 1.99, "H": -0.65}, "charges_of_unlike_sites_e": {"H1": -0.67, "H2": -0.62, "H3": -0.65}, "mean_basin_volumes_Å3": {"La": 20.0, "Ac": 22.2, "H": 8.4}}, "ground_state": {"method": "r²SCAN", "program": "our DFT code", "energy_above_hull_meV_per_atom": 10, "magnetic_order": "none"}, "notes_on_the_results": {"notes": ["The remaining notes are on the crystal's structure and ground state.", "At its size, the gap in r²SCAN is typically 20 to 40% too narrow, by our tests, and can be under half the real one."]}, "run_times": {"this_property": ["Our DFT code, r²SCAN single point with Bader charges (8 atoms, 500 k-points): 13 s on 4 vCPUs (Intel Xeon)."]}}